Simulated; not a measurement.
{"formula": "Zn7Ga", "space_group": "Fm-3m", "property": "plasma frequency and Fermi velocity", "method": {"name": "r²SCAN", "program": "The DFT code and BoltzTraP2 26.3.1", "known_error": "In our tests on 28 metals, its plasma frequencies missed the measured ones by 13% in the median and were mostly too high, most of all in the magnets Fe and FeSn, at 1.7 and 2.6 times the measured."}, "notes": ["BoltzTraP2 interpolated the bands from 2600 irreducible k-points. The sums over the Fermi surface are at 300 K, without spin–orbit coupling. The plasma frequency is Drude's, unscreened. All electrons are taken to have one mean free path λ, which isn't calculated. Correlations that make electrons heavier are left out."], "structure": {"cell": {"a": 7.78}, "sites": [["Zn", "4a", 0, 0, 0], ["Zn", "24d", 0, 0.25, 0.25], ["Ga", "4b", 0.5, 0.5, 0.5]], "relaxed_in": "r²SCAN", "starting_structure": "a calculated one from the Alexandria database"}, "values": {"plasma_frequency_eV": 11.24, "rms_fermi_velocity_1e5_m_per_s": 15.9, "resistivity_times_mean_free_path_1e-16_ohm_m2": 6.27}, "ground_state": {"method": "r²SCAN", "program": "dft", "energy_above_hull_meV_per_atom": 49, "magnetic_order": "none"}, "notes_on_the_results": {"notes": ["On their own k-mesh, these sums have 0.28 states per eV and atom at the Fermi level."]}, "run_times": {"this_property": ["r²SCAN single point with band energies, 3 runs (8 atoms, 7×7×7 k-mesh): from 10 s (bands at 35 k-points) to 17 s (bands at 165 k-points) on 4 vCPUs (Intel Xeon), summing to 40 s.", "r²SCAN single point with band energies, 8 runs (8 atoms, 7×7×7 k-mesh): from 6 s (bands at 413 k-points) to 19 s (bands at 2,600 k-points) on 16 vCPUs, summing to 91 s.", "BoltzTraP2, band interpolation and Boltzmann transport, 6 runs (8 atoms, 6 bands): from 9 s (72 irreducible k-points) to 97 s (2,600 irreducible k-points) on 4 vCPUs (AMD EPYC), summing to 2.8 min.", "Together these used 38 vCPU-minutes."]}}